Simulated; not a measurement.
{"fragment": "MoO2Cl2", "formula": "MoO2Cl2", "covered_by": "Si*, 24 in the cell, or 17.7 a nm²", "face": "Mo₃Si(110)", "about": "Part of a network of reactions for the thermal atomic layer deposition of Mo3Si on itself. The slab was cut from the crystal at rev-vdW-DF2's lattice (a = 4.891 Å), and is 6.7 Å thick, with its lowest 44% of atoms held and Si outermost. In rev-vdW-DF2 it had the lowest surface energy of 15 endings of 5 low-index faces that aren't polar, each in its smallest cell, at chemical potentials midway between those of the film's equilibria with its two neighbouring solids. In rev-vdW-DF2's tests of this slab with Cl, CO and an adatom, a finer k-mesh than the energies' moved an energy of adsorption by up to 0.008 eV (0.5%), a wider cell (where the site was the same) by 0.005 eV (0.3%), and more held layers by 0.05 eV (3.1%), where the percentages are of those energies' mean size.", "method": "Plane-wave PAW DFT in our DFT code. rev-vdW-DF2 made the structures and vibrations, from starts that learned potentials proposed, and r²SCAN+rVV10, optB88-vdW and RPBE are single points on those structures. optB88-vdW is close kin to rev-vdW-DF2, so their agreement shows little. RPBE has no dispersion, so it binds large fragments too weakly, to the slab and to each other. A star marks what is adsorbed. Energies are electronic, with no zero-point energy unless they say so. PET-MAD ran with D3 dispersion. The slab is Mo48Si24, with its lowest 32 atoms held, in a cell of 1.35 nm² by 25 Å, with a dipole correction. Its k-mesh is 2×2 shifted for structures and 3×3 shifted for energies, which are extrapolated from a Gaussian smearing of 0.2 eV. Each energy had a search for lower electronic states. rev-vdW-DF2's also tested for a magnet, and the other methods have spin only where it found one. In a bond or a structure the slab's atoms are marked (s) and the layer's (l), and z is from the slab's highest atom under the layer alone. Atoms count as bonded within 1.22 times the sum of their covalent radii plus 0.1 Å, and hollows of different stacking aren't told apart. Wavenumbers are with the slab held still, so by the reduced mass the stretch of a bond to one of its atoms is too low, by up to about half where that atom is much the lighter. The layer is held still too, so the stretch of a heavy atom's bond to one of its light atoms can be several times too low. The layer serves as the surface. Its atoms stay near their places in the lowest arrangement found in which all touch the slab, and none of the slab's moves by over about 1.8 Å. Each energy is taken against that layer alone. Whatever the equation names is added to the whole layer. Whether such a layer would form, or last at a process's temperature, isn't tested here.", "the_layer_alone_in_rev-vdW-DF2": {"copies_by_their_bonds": {"Si to 1 Si": 7, "Si to 3 Mo and 2 Si": 5, "Si to 2 Mo and 2 Si": 4, "Si to 1 Mo": 3, "Si to 2 Mo and 1 Si": 2, "Si to 3 Mo and 1 Si": 2, "Si to 3 Mo and 3 Si": 1}, "contacts_of_bonding_length_between_copies": {"Si–Si": 40}}, "known_errors": ["Against 9 binding energies of H, O and small molecules on Ru, Rh and Ir, derived from measurements, the mean absolute error was 0.33 eV (29% of the mean size) in rev-vdW-DF2, 0.49 (43%) in r²SCAN+rVV10, 0.33 (29%) in optB88-vdW and 0.29 (25%) in RPBE. In rev-vdW-DF2, all of them were too strong. RPBE's error is mostly that of NH₃ and two alkanes, which it binds too weakly or not at all. In rev-vdW-DF2, 7 differences between them of over 0.2 eV (0.61 on average) were 25% off, and 100% had the right sign. So rev-vdW-DF2 missed our pass mark (0.2 eV and 25%, with differences under 50% off and 85% right in sign). Trends between faces are barely tested. No measured case had a halogen, a precursor or a large ligand, or was on Mo or a compound.", "In all 26 whole reactions that were checked against tabulated enthalpies (of metal halides, carbonyls and RuO₄), all four methods put the way from the gaseous precursor to the film too far uphill, by a mean 1.6 to 1.9 eV a molecule (47% to 57% of the mean size). Their spread doesn't show this error, and how it's shared among the steps is unknown.", "That check is of clean faces. Among spectators only two values were checked, water's binding among O on Ru and CO's barrier to burning among O on Rh (with 0.44 of a layer, against the measured 0.5), and the mean absolute error was 0.18 eV (20% of the mean size) in rev-vdW-DF2, 0.33 (37%) in r²SCAN+rVV10, 0.18 (21%) in optB88-vdW and 0.27 (30%) in RPBE. These are too few for a pass.", "A lower arrangement may exist. A fragment that is no step's reactant has seldom had such a start.", "Of 161 random states and tops on covered faces, a search twice as long from another seed found one lower by over 0.1 eV for 29 (18%), by 1.12 eV at most, and only a higher one for 25. It found one for 1 of the 2 that had none.", "In 14 random cases with no spin in the narrower cells, VASP's r²SCAN+rVV10 gave the saddles' heights over their two ends within 0.008 eV of this program's on average (1.0% of their mean size), and 0.04 eV at worst."], "search": "The learned potential PET-MAD relaxed 112 starts, and then 96 changes to the lowest. The starts brought the free molecule down onto the layer, and as that could bond its centre to the surface, 72 more were docked. Another learned potential relaxed the lowest again, with more starts. DFT relaxed 4 of the proposed structures.", "reaction": "MoO2Cl2(g) → MoO2Cl2*", "its_energy_eV": {"covered": {"rev-vdW-DF2": -2.45, "r²SCAN+rVV10": -2.9, "optB88-vdW": -2.5, "RPBE": -1.04, "range": "1.86 eV, 84% of their mean size (0.45 eV without RPBE)", "signs": "agree"}, "clean": {"rev-vdW-DF2": -2.97, "r²SCAN+rVV10": -3.19, "optB88-vdW": -2.95, "RPBE": -0.97}}, "rise_from_the_clean_face_eV": {"rev-vdW-DF2": 0.52, "r²SCAN+rVV10": 0.29, "optB88-vdW": 0.45, "RPBE": -0.07, "range": "0.59 eV, 177% of their mean size (0.23 eV without RPBE)", "signs": "differ, but only by RPBE's"}, "in_rev-vdW-DF2": {"bonded": "Mo to 3 Si; Cl to 1 Si; O to 1 Si (×2)", "bonded_on_the_clean_face": "Mo to 3 Mo and 3 Si; Cl to 1 Mo (×2); O to 1 Mo and 1 Si (×2)", "bonds_to_the_slab_Å": {"Mo1–Si(l)": [2.46, 2.69, 2.91], "Cl3–Si(l)": [2.19], "O4–Si(l)": [1.66], "O5–Si(l)": [1.65]}, "own_bonds_Å": {"Mo1–Cl2": 2.32, "Mo1–Cl3": 2.72, "Mo1–O4": 1.91, "Mo1–O5": 1.96}, "bader_charge_e": -2.38, "bader_charges_e": {"Mo1": 1.46, "Cl2": -0.51, "Cl3": -0.69, "O4": -1.31, "O5": -1.33}, "work_function_eV": {"the_layer_alone": 4.65, "with_it": 4.97}, "structure_Å": "Mo1 0.00 0.00 3.75; Cl2 0.88 1.64 5.14; Cl3 2.35 -1.22 4.37; O4 -1.79 0.68 3.85; O5 -0.49 -1.89 3.86; Si(l) -0.23 -0.39 1.10; Si(l) -0.32 -2.52 2.35; Si(l) 1.45 1.03 2.05; Si(l) 3.38 -0.81 2.49; Si(l) -2.86 1.41 2.82"}, "doubts": ["Some of these results are doubtful; see the notes after them."], "notes_on_the_results": {"doubts": ["MoO2Cl2* moves an atom of the slab or the layer by 1.27 Å, so it doesn't simply lie on the face as that was cut.", "In rev-vdW-DF2 1 of 4 starts of MoO2Cl2* didn't stay as they were. The lowest of those moved an atom of the surface by 1.8 Å, 0.30 eV below the given state, which may be short-lived.", "On PET-MAD 12 of 112 starts of MoO2Cl2* on the clean face broke up, so it may split as it lands. Its state is only the lowest that stayed whole."]}, "run_times": ["a search for a fragment's layers with the learned potential PET-MAD (104 atoms): 2,033 s on 16 vCPUs (AMD EPYC).", "anneals by molecular dynamics, and relaxations with a learned potential, and not DFT (96 atoms): 96 s on one shared H100.", "relaxations with a learned potential, and not DFT, 2 runs (96 to 101 atoms): 3 to 28 s each on one shared H100.", "rev-vdW-DF2 relaxation of a slab in our DFT code, 9 runs (96 to 101 atoms): 106 to 1,247 s each on 16 vCPUs (AMD EPYC, Intel Xeon).", "rev-vdW-DF2 single point on a slab in our DFT code, with a search for lower electronic states, 4 runs (96 to 101 atoms): 51 to 782 s each on 16 vCPUs (AMD EPYC, Intel Xeon).", "a search for a fragment's poses with the learned potential PET-MAD (101 atoms): 1,405 s on 16 vCPUs (Intel Xeon).", "r²SCAN+rVV10 single point on a slab in our DFT code, with a search for lower electronic states, 2 runs (96 to 101 atoms): 280 to 342 s each on 16 vCPUs (AMD EPYC, Intel Xeon).", "optB88-vdW single point on a slab in our DFT code, with a search for lower electronic states, 2 runs (96 to 101 atoms): 88 to 166 s each on 16 vCPUs (AMD EPYC, Intel Xeon).", "RPBE single point on a slab in our DFT code, with a search for lower electronic states, 2 runs (96 to 101 atoms): 63 to 71 s each on 16 vCPUs (AMD EPYC, Intel Xeon).", "rev-vdW-DF2 force constants of an adsorbate by finite differences in our DFT code (101 atoms): 479 s on 16 vCPUs (AMD EPYC)."]}